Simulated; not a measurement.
{"formula": "YCuZnIn", "space_group": "F-43m", "property": "relaxed structure and formation energy", "method": {"name": "r²SCAN", "program": "dft", "known_error": "On alloys and other crystals with few anions or none in our tests, it missed measured formation enthalpies by 0.05 eV per atom and volumes by 1.5% on average. Its competing phases and elements may have used any of our builds. Put on one zero, their energies agreed within 0.13 meV per atom in nine of ten, but about one magnetic run in fifty ended in another state."}, "notes": ["A learned potential took the relaxation's first steps, and DFT finished it. No distortion of lower symmetry was looked for, except any that an order of spins or orbitals brings, so the crystal may be unstable against one.", "The hull is built from a list of measured and predicted phases of these elements, in the same method. Most of those were relaxed by a learned potential and then loosely by DFT, which in a few left the potential's cell as it was.", "In our tests the cohesive energies of 22 transition metals missed by 0.4 eV per atom on average, and a compound carries its elements' errors in proportion.", "The states at the Fermi level are averaged over about 0.1 eV.", "Our list of phases has no other structure of this formula, so none was compared."], "structure": {"cell": {"a": 6.686}, "sites": [["Y", "4a", 0, 0, 0], ["Cu", "4c", 0.25, 0.25, 0.25], ["Zn", "4d", 0.75, 0.75, 0.75], ["In", "4b", 0.5, 0.5, 0.5]], "relaxed_in": "r²SCAN", "before_relaxation": {"source": "a calculated one from the Open Quantum Materials Database", "space_group": "F-43m", "cell": {"a": 6.754}, "sites": [["Y", "4a", 0, 0, 0], ["Cu", "4c", 0.25, 0.25, 0.25], ["Zn", "4d", 0.75, 0.75, 0.75], ["In", "4b", 0.5, 0.5, 0.5]]}}, "values": {"formation_energy_eV_per_atom": -0.367, "energy_above_hull_meV_per_atom": 93, "cohesive_energy_eV_per_atom": 3.34, "band_gap_eV": 0.0, "states_at_fermi_level_per_eV_per_atom": 0.26, "unenhanced_sommerfeld_coefficient_mJ_per_K2_per_mol_of_atoms": 0.61, "density_g_per_cm3": 7.39, "volume_Å3_per_atom": 18.68, "magnetic_order": "none", "dimensions_of_bonding": 3, "is_polar": false, "nearest_neighbours_Å": {"Cu–In": 2.9, "Y–Cu": 2.9, "Y–Zn": 2.9}, "neighbours": {"Y": "4 Cu at 2.90 Å, 4 Zn at 2.90 Å and 6 In at 3.34 Å", "Cu": "4 Y at 2.90 Å, 4 In at 2.90 Å and 6 Zn at 3.34 Å", "Zn": "4 Y at 2.90 Å, 4 In at 2.90 Å and 6 Cu at 3.34 Å", "In": "4 Cu at 2.90 Å, 4 Zn at 2.90 Å and 6 Y at 3.34 Å"}, "lowest_mixture_of_other_formulas": [{"formula": "YZnIn", "space_group": "P6_3mc", "share_of_atoms": 0.469, "formation_energy_eV_per_atom": -0.593, "structure_is_by_analogy": true}, {"formula": "YCu4In", "space_group": "F-43m", "share_of_atoms": 0.281, "formation_energy_eV_per_atom": -0.304, "structure_is_from": "the Materials Project"}, {"formula": "YCu2Zn3", "space_group": "P6/mmm", "share_of_atoms": 0.188, "formation_energy_eV_per_atom": -0.342, "structure_is_by_analogy": true}, {"formula": "YIn3", "space_group": "Pm-3m", "share_of_atoms": 0.062, "formation_energy_eV_per_atom": -0.528, "structure_is_from": "the Materials Project"}], "energy_above_that_mixture_meV_per_atom": 93}, "notes_on_the_results": {"notes": ["The formation energy is relative to hcp Y (ferromagnetic in r²SCAN, unlike the real metal; the moments lower that metal by about 40 meV per Y atom), fcc Cu, hcp Zn and tetragonal In.", "No lower state came from starting with parallel spins."]}, "run_times": {"relaxation_and_ground_state": ["The learned potential PET-MAD, first guess at the structure, which DFT may not use (4 atoms): 17 s on 4 vCPUs (AMD EPYC).", "r²SCAN single point, 4 runs (4 atoms): from 5 s (5×5×5 k-mesh, spin-polarised) to 7 s (432 k-points, spin-polarised, light settings) on 4 vCPUs (AMD EPYC), summing to 23 s.", "r²SCAN relaxation, 2 runs (4 atoms, 4 steps): 9 s (8×8×8 k-mesh) and 15 s (14×14×14 k-mesh) on 4 vCPUs (AMD EPYC).", "r²SCAN single point with band energies (4 atoms, 9×9×9 k-mesh, bands at 108 k-points): 10 s on 4 vCPUs (AMD EPYC).", "Together these used 4.9 vCPU-minutes."]}}